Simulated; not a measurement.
{"property": "hyperfine couplings of a paramagnetic defect, as ESR and ENDOR would see them", "host": "α-quartz SiO₂", "formula": "SiO2", "defect": "P on a site of Si next to P on a site of Si", "symbol": "P_Si–P_Si", "charge": 1, "spin_S": "1/2", "method": "Every coupling is calculated by DFT, and not measured, in the plane-wave PAW program VASP 6.6.1 (a patched build), with the tensors as in Szász, Hornos, Marsman and Gali (Phys. Rev. B 88, 075202). Each is under its method's name: the screened hybrid HSE06; DD-PBE0, an unscreened hybrid with a share of 1/ε∞ = 0.417 of exact exchange (with ε∞ from r²SCAN in our DFT code); the meta-GGA r²SCAN; or the GGA PBEsol. With less exact exchange a trapped carrier tends to spread further. The cell has 144 sites, on r²SCAN's lattice from our DFT code, with the Γ point alone, a cutoff of 400 eV and the PAW files O, P_GW and Si_GW. The starting structure and the spin came from an earlier search over sites, shapes and spins, in r²SCAN and HSE06 in our DFT code. HSE06 relaxed it at that spin, aiming at forces under 0.05 eV/Å. Each method was then made self-consistent at that one structure and spin, from HSE06's orbitals. The contact term includes VASP's perturbative term for the core's polarisation at O, which VASP finds with a GGA's potential in every method. It leaves out the frozen core's polarisation at P and Si. The calculation is scalar-relativistic, with no spin–orbit coupling, and so has no g shift and no orbital term. It has no vibrations either. Nuclear spins, moments and abundances are from EasySpin's table, after Stone (IAEA INDC(NDS)-0658 and 0650).", "lab_check": "For nuclei other than transition-metal guests' own, the method passed its check against 73 measured couplings of 45 centres: HSE06's median error in a coupling's size was 7%, with 65 within 30%. DD-PBE0's was 7%, r²SCAN's 10% and PBEsol's 19%. HSE06's median error in 16 measured quadrupole couplings' sizes was 8%, and 58 of 71 centres had the point group of their source's model. Signs weren't checked, and many of the measured values were read from abstracts or from others' tables. Another 8 measured centres have no finished calculation.", "known_error": "In tests in HSE06 on a few centres, the largest coupling of the atom with the most spin changed by up to 7% in a cell twice as large (5 centres, in SiC, AlN, Si₃N₄ and HfO₂), by up to 3% with a higher cutoff and finer grids (9 centres), and by under 1% when relaxed further (10). In the first two of those tests, weaker couplings changed by up to 11% and 6%. All of those were at the Γ point. For five more centres in smaller cells of InGaZnO₄, In₂O₃ and ZnO, three of them at a mean-value point, the higher cutoff and finer grids changed none by over 4%. In narrower gaps the spin reaches further, and the errors are larger: for Se⁺ in Si, in PBEsol, 512 sites on a mesh changed the nearest Si's coupling by about 20%, and a weaker one by over a factor of two. Each PAW file was tested on a few small radicals or free ions, against all-electron X2C in PySCF in the same functional, with the coupling's operator by our own code. Each isotope below has VASP's error in a for the worst test with s-like spin, and for the worst with pure p or d spin, whose a comes from polarisation alone, where there was such a test. Those errors are percentages of the all-electron HSE06 value, and a positive one lies on the side away from zero. With p or d spin, much of r²SCAN's and PBEsol's difference from HSE06 in a is this error in the core's treatment, so b and the atoms' spins compare the functionals more fairly. The field gradients weren't tested in that way. Quadrupole couplings of B, Zn, Ga, Ge and In may be somewhat off. Searching 61 defects again, with three times the random moves, found a lower state at 7 of their 183 stable charges (4%).", "definitions": "Couplings are for H = S·A·I, with the state's whole spin S, and include the sign of the isotope's magnetic moment. The isotropic part a is the contact term. The axial part b is half of the dipolar principal value of largest size, so an axial tensor has a + 2b along its axis and a − b across it. At g = 2, 28.0 MHz splits a line by 1 mT. Vzz is the electric field gradient's principal value of largest size, and η is |Vxx − Vyy|/|Vzz|. In the methods other than HSE06, b and Vzz are from the principal values whose axes lie nearest to HSE06's. An atom's spin is the net spin, in electrons, of all the space that is nearer to it than to any other atom, so a vacancy's is shared among its neighbours. The parts by angular momentum are those within its PAW sphere, which misses much of a diffuse orbital and can take in some of a neighbour's. Places are in Å from the defect's middle. They and the axes are in the Cartesian frame of the primitive cell below. A small v is a vacancy.", "notes": ["In the search this charge was never the lowest, at any Fermi level in the gap, so it would be seen only out of equilibrium, as after light or irradiation."], "structure_in_HSE06": {"in_words": "One P lies on a 4-fold site of Si, with 4 O at 1.56 to 1.93 Å. One P lies on a 4-fold site of Si, with 4 O at 1.50 to 1.55 Å. Those two atoms are 3.19 Å apart.", "atoms_as_element_x_y_z_spin": ["P -0.65 1.03 1.03 0.54", "P 0.65 -1.03 -1.03 0.01", "O -0.11 0.21 -0.64 0.17", "O -0.30 -2.10 -1.58 0.00", "O 1.44 -1.64 0.15 0.00", "O 1.65 -0.61 -2.13 0.02", "O -1.05 2.36 0.32 0.04", "O 0.80 1.31 1.55 0.04", "O -1.48 1.02 2.40 0.15"]}, "spin_on_all_atoms_by_element": {"HSE06": {"O": 0.44, "P": 0.55, "Si": 0.01}, "DD-PBE0": {"O": 0.43, "P": 0.56, "Si": 0.01}, "r²SCAN": {"O": 0.44, "P": 0.55, "Si": 0.01}, "PBEsol": {"O": 0.47, "P": 0.52, "Si": 0.01}}, "isotopes": {"³¹P": {"I": "1/2", "γ/2π_MHz/T": 17.251, "natural_abundance_percent": 100.0, "tests_on_radicals": {"with s-like spin": {"all_electron_a_in_HSE06_MHz": 1159, "VASP's_error_percent": {"HSE06": 2, "r²SCAN": -4, "PBEsol": 3}}, "with pure p spin": {"all_electron_a_in_HSE06_MHz": 131, "VASP's_error_percent": {"HSE06": 14, "r²SCAN": -21, "PBEsol": 31}}, "VASP's_error_in_b_in_HSE06_percent": -1}}, "¹⁷O": {"I": "5/2", "γ/2π_MHz/T": -5.774, "Q_barn": -0.0256, "natural_abundance_percent": 0.038, "tests_on_radicals": {"with s-like spin": {"all_electron_a_in_HSE06_MHz": -275, "VASP's_error_percent": {"HSE06": 3, "r²SCAN": 15, "PBEsol": 6}}, "with pure p spin": {"all_electron_a_in_HSE06_MHz": -58.8, "VASP's_error_percent": {"HSE06": 5, "r²SCAN": 69, "PBEsol": 19}}, "VASP's_error_in_b_in_HSE06_percent": 2}}, "²⁹Si": {"I": "1/2", "γ/2π_MHz/T": -8.465, "natural_abundance_percent": 4.6832, "tests_on_radicals": {"with s-like spin": {"all_electron_a_in_HSE06_MHz": -416, "VASP's_error_percent": {"HSE06": 1, "r²SCAN": -5, "PBEsol": 2}}, "with pure p spin": {"all_electron_a_in_HSE06_MHz": -145, "VASP's_error_percent": {"HSE06": 3, "r²SCAN": -15, "PBEsol": 8}}, "VASP's_error_in_b_in_HSE06_percent": -1}}}, "about_the_shells": "No symmetry was imposed on the runs. The approximate point group has those of the crystal's operations that keep the nearby atoms within 0.07 Å (0.2 Å in a flexible network, if its bonds match), and the main spins and their couplings within 15%, in HSE06 or on a mesh if one was run. Spins and tensors are averaged over it, since the supercell and its k-point often have less symmetry than the defect. Where they split like nuclei by more than that, the group found is too low. A shell is the nuclei of one element that lie about as far from the defect's middle and whose principal values match within about 5% of the largest, by symmetry or by chance. Its values are their mean, and its place, neighbours and axis are those of one of them. Only the defect's own atoms, those with the most spin and the most strongly coupled are given, and none that lies nearly as close to the defect's image in the next cell. The values are for one frozen structure, whose spin can be gathered on fewer atoms than ESR finds. A real centre that hops or tunnels between like distortions shows their average, and one on another of the host's sites may differ.", "approximate_point_group": "C1", "shells": [{"nucleus": "³¹P", "count": 1, "role": "the defect's own and the one with the most spin in HSE06", "place_Å": "-0.65 1.03 1.03", "neighbours": "4 O at 1.56 to 1.93 Å", "spin_on_each_atom": {"HSE06": 0.537, "DD-PBE0": 0.551, "r²SCAN": 0.537, "PBEsol": 0.508}, "spin_in_its_sphere_in_HSE06": {"s": 0.165, "p": 0.205, "d": 0.025}, "isotropic_a_MHz": {"HSE06": 3665, "DD-PBE0": 3772, "r²SCAN": 3644, "PBEsol": 3486}, "axial_b_MHz": {"HSE06": 157, "DD-PBE0": 166, "r²SCAN": 153, "PBEsol": 138}, "principal_values_in_HSE06_MHz": [3978, 3521, 3495], "axis_of_b_in_HSE06": "0.30 0.90 0.32"}, {"nucleus": "³¹P", "count": 1, "role": "the defect's own", "place_Å": "0.65 -1.03 -1.03", "from_the_nearest_atom_with_the_most_spin_Å": 3.19, "neighbours": "4 O at 1.50 to 1.55 Å", "spin_on_each_atom": {"HSE06": 0.013, "DD-PBE0": 0.011, "r²SCAN": 0.013, "PBEsol": 0.015}, "spin_in_its_sphere_in_HSE06": {"s": 0.002, "p": 0.006, "d": 0.008}, "isotropic_a_MHz": {"HSE06": 34.5, "DD-PBE0": 27.0, "r²SCAN": 36.8, "PBEsol": 46.5}, "axial_b_MHz": {"HSE06": 7.8, "DD-PBE0": 7.59, "r²SCAN": 8.12, "PBEsol": 8.02}, "principal_values_in_HSE06_MHz": [50.1, 27.2, 26.2], "axis_of_b_in_HSE06": "-0.34 0.88 -0.33"}, {"nucleus": "¹⁷O", "count": 1, "place_Å": "-0.11 0.21 -0.64", "from_the_nearest_atom_with_the_most_spin_Å": 1.93, "neighbours": "2 P at 1.50 to 1.93 Å", "spin_on_each_atom": {"HSE06": 0.167, "DD-PBE0": 0.167, "r²SCAN": 0.166, "PBEsol": 0.168}, "spin_in_its_sphere_in_HSE06": {"s": 0.023, "p": 0.117}, "isotropic_a_MHz": {"HSE06": -207, "DD-PBE0": -216, "r²SCAN": -214, "PBEsol": -196}, "core's_part_of_a_in_HSE06_MHz": 17.2, "axial_b_MHz": {"HSE06": -24.5, "DD-PBE0": -24.6, "r²SCAN": -24.8, "PBEsol": -23.7}, "principal_values_in_HSE06_MHz": [-256, -183, -182], "axis_of_b_in_HSE06": "-0.44 -0.01 0.90", "quadrupole_coupling_eQVzz/h_MHz": {"HSE06": -6.66, "DD-PBE0": -6.8, "r²SCAN": -6.51, "PBEsol": -6.28}, "η_in_HSE06": 0.47}, {"nucleus": "¹⁷O", "count": 1, "place_Å": "-1.48 1.02 2.40", "from_the_nearest_atom_with_the_most_spin_Å": 1.6, "neighbours": "1 P at 1.60 Å and 1 Si at 1.64 Å", "spin_on_each_atom": {"HSE06": 0.149, "DD-PBE0": 0.148, "r²SCAN": 0.15, "PBEsol": 0.151}, "spin_in_its_sphere_in_HSE06": {"s": 0.012, "p": 0.116}, "isotropic_a_MHz": {"HSE06": -105, "DD-PBE0": -110, "r²SCAN": -113, "PBEsol": -98.9}, "core's_part_of_a_in_HSE06_MHz": 19.6, "axial_b_MHz": {"HSE06": -26.2, "DD-PBE0": -26.3, "r²SCAN": -26.7, "PBEsol": -25.3}, "principal_values_in_HSE06_MHz": [-157, -79.6, -77.6], "axis_of_b_in_HSE06": "-0.12 0.57 0.81", "quadrupole_coupling_eQVzz/h_MHz": {"HSE06": -6.38, "DD-PBE0": -6.54, "r²SCAN": -6.17, "PBEsol": -6.0}, "η_in_HSE06": 0.36}, {"nucleus": "¹⁷O", "count": 1, "place_Å": "0.80 1.31 1.55", "from_the_nearest_atom_with_the_most_spin_Å": 1.57, "neighbours": "1 P at 1.57 Å and 1 Si at 1.65 Å", "spin_on_each_atom": {"HSE06": 0.041, "DD-PBE0": 0.039, "r²SCAN": 0.039, "PBEsol": 0.044}, "spin_in_its_sphere_in_HSE06": {"s": 0.003, "p": 0.03}, "isotropic_a_MHz": {"HSE06": -29.9, "DD-PBE0": -28.9, "r²SCAN": -32.3, "PBEsol": -32.8}, "core's_part_of_a_in_HSE06_MHz": 5.05, "axial_b_MHz": {"HSE06": -7.33, "DD-PBE0": -7.28, "r²SCAN": -7.15, "PBEsol": -7.31}, "principal_values_in_HSE06_MHz": [-44.5, -22.8, -22.3], "axis_of_b_in_HSE06": "0.62 0.75 0.22", "quadrupole_coupling_eQVzz/h_MHz": {"HSE06": -7.66, "DD-PBE0": -7.82, "r²SCAN": -7.46, "PBEsol": -7.25}, "η_in_HSE06": 0.27}, {"nucleus": "¹⁷O", "count": 1, "place_Å": "-1.05 2.36 0.32", "from_the_nearest_atom_with_the_most_spin_Å": 1.56, "neighbours": "1 P at 1.56 Å and 1 Si at 1.65 Å", "spin_on_each_atom": {"HSE06": 0.042, "DD-PBE0": 0.041, "r²SCAN": 0.04, "PBEsol": 0.045}, "spin_in_its_sphere_in_HSE06": {"s": 0.003, "p": 0.031}, "isotropic_a_MHz": {"HSE06": -28.6, "DD-PBE0": -27.7, "r²SCAN": -31.3, "PBEsol": -31.3}, "core's_part_of_a_in_HSE06_MHz": 5.31, "axial_b_MHz": {"HSE06": -7.68, "DD-PBE0": -7.62, "r²SCAN": -7.47, "PBEsol": -7.68}, "principal_values_in_HSE06_MHz": [-43.9, -21.2, -20.6], "axis_of_b_in_HSE06": "0.22 0.98 -0.04", "quadrupole_coupling_eQVzz/h_MHz": {"HSE06": -7.75, "DD-PBE0": -7.91, "r²SCAN": -7.54, "PBEsol": -7.33}, "η_in_HSE06": 0.28}, {"nucleus": "¹⁷O", "count": 1, "place_Å": "1.65 -0.61 -2.13", "from_the_nearest_atom_with_the_most_spin_Å": 4.24, "neighbours": "1 P at 1.55 Å and 1 Si at 1.67 Å", "spin_on_each_atom": {"HSE06": 0.016, "DD-PBE0": 0.014, "r²SCAN": 0.017, "PBEsol": 0.019}, "spin_in_its_sphere_in_HSE06": {"s": 0.001, "p": 0.013}, "isotropic_a_MHz": {"HSE06": -5.83, "DD-PBE0": -5.51, "r²SCAN": -7.54, "PBEsol": -6.98}, "core's_part_of_a_in_HSE06_MHz": 2.29, "axial_b_MHz": {"HSE06": -3.03, "DD-PBE0": -2.81, "r²SCAN": -3.27, "PBEsol": -3.44}, "principal_values_in_HSE06_MHz": [-11.9, -2.88, -2.72], "axis_of_b_in_HSE06": "0.79 -0.41 -0.45", "quadrupole_coupling_eQVzz/h_MHz": {"HSE06": -6.94, "DD-PBE0": -7.08, "r²SCAN": -6.75, "PBEsol": -6.57}, "η_in_HSE06": 0.29}, {"nucleus": "²⁹Si", "count": 1, "place_Å": "-3.06 1.05 2.83", "from_the_nearest_atom_with_the_most_spin_Å": 3.01, "neighbours": "4 O at 1.60 to 1.64 Å", "spin_on_each_atom": {"HSE06": 0.003, "DD-PBE0": 0.002, "r²SCAN": 0.003, "PBEsol": 0.004}, "spin_in_its_sphere_in_HSE06": {"d": 0.002}, "isotropic_a_MHz": {"HSE06": 2.63, "DD-PBE0": 3.63, "r²SCAN": 2.86, "PBEsol": 1.05}, "axial_b_MHz": {"HSE06": -0.83, "DD-PBE0": -0.79, "r²SCAN": -0.8, "PBEsol": -0.85}, "principal_values_in_HSE06_MHz": [3.77, 3.15, 0.98], "axis_of_b_in_HSE06": "0.97 0.24 0.06"}], "agreement_between_methods": {"about": "Each is against HSE06. The overlap is 1 − Σ|s − s′|/Σ(|s| + |s′|) over all atoms, and is 1 where their spins are the same. The counts and the mean are over the shells above that have a principal value of 5 MHz or more in HSE06, and the mean is of the changes' sizes, in the principal value whose axis lies nearest to that of HSE06's largest.", "DD-PBE0": {"overlap_of_the_atoms'_spins": 0.99, "shells_with_the_same_sign_of_a": "7 of 7", "same_strongest_shell": true, "mean_change_in_the_largest_principal_value_percent": 5}, "r²SCAN": {"overlap_of_the_atoms'_spins": 0.99, "shells_with_the_same_sign_of_a": "7 of 7", "same_strongest_shell": true, "mean_change_in_the_largest_principal_value_percent": 6}, "PBEsol": {"overlap_of_the_atoms'_spins": 0.97, "shells_with_the_same_sign_of_a": "7 of 7", "same_strongest_shell": true, "mean_change_in_the_largest_principal_value_percent": 10}}, "host_crystal": {"space_group": "P3_221", "primitive_cell_Å": ["4.9192 0.0000 0.0000", "-2.4596 4.2602 0.0000", "0.0000 0.0000 5.4160"], "supercell_matrix": [[-2, 1, 0], [-2, -3, 0], [2, 1, 2]], "nearest_image_Å": 13}, "run_times": ["a rough start in PBEsol or PBEsol+U, an HSE06 relaxation, and the couplings in HSE06 and then in the three other methods, in VASP (144 atoms): 4,100 s on 16 vCPUs (AMD EPYC)."]}